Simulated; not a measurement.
{"formula": "Ag2In2SeS3", "space_group": "C2", "property": "doping limits", "method": {"name": "r²SCAN+rVV10 supercells of the charged native defects, at one k-point, corrected for their size, and set against HSE06's band edges", "program": "VASP 6.6.1, with our DFT code for the band edges and the permittivity, and pydefect 0.10.1 for the correction", "known_error": "Where two crystals' limits differed by 0.75 eV or more, the one with the lower value had reached the higher measured carrier density in 26 of 26 p-type pairs, mostly against three oxides, and 36 of 47 n-type ones, and in wide gaps the limits can be too hopeful by 0.7 eV or more."}, "notes": ["The limits are from vacancies of Ag, In, Se and S; interstitial Ag, In, Se and S; the antisites S on Ag, S on In, Se on Ag, Se on In, Ag on S, Ag on Se, In on S, In on Se, In on Ag and Ag on In. Net charges are in brackets, with any spin. With its electrons paired, each is taken at its usual charges, or, if it has none, at growing charges of both signs, up to one that is too great for it, and beyond 4 only as far as its ions' full charges lead. Unpaired electrons are tried where one of those states has a level for them. A listed state needn't be the defect's stable one anywhere in the gap, and at a high charge may include carriers that the host traps beside it. The supercell has 48 atoms, and its images lie 10.9 Å apart. There, at one mean-value k-point, away from Γ, VASP relaxed 108 defect structures with PBEsol, and then, with r²SCAN+rVV10, each defect's best at each charge that it held. A relaxation stops, often at its first step in the second functional, once it is predicted to gain under 4 meV more in the first or 8 meV in the second, and that gain is counted. One that runs out of steps may have up to 50 meV left. The size correction (after Kumagai and Oba) uses a static permittivity of 9.8 to 10.5 by axis.", "A limit is the Fermi level at which the first of these native defects costs nothing, and says nothing of whether a dopant dissolves or is shallow.", "The remaining notes are on the crystal's structure and ground state.", "r²SCAN+rVV10 puts Cu's and Ag's filled d levels too high, so such a compound's gap is typically 0.6 to 1.1 eV too narrow, and can close."], "values": {"host_band_gap_eV": 1.34, "p_type_limit_above_valence_band_eV": 0.17, "n_type_limit_below_conduction_band_eV": -0.11, "growth_for_these_limits": "the best for each doping"}, "structure": {"cell": {"a": 12.827, "b": 5.879, "c": 5.974, "beta": 117.4}, "sites": [["Ag", "4c", 0.1346, 0, 0.8647], ["In", "4c", 0.1251, 0.4866, 0.377], ["Se", "2a", 0, 0.7459, 0], ["S", "2b", 0, 0.2502, 0.5], ["S", "4c", 0.2479, 0.2338, 0.2631]], "relaxed_in": "r²SCAN+rVV10", "starting_structure": "a calculated one from the Open Quantum Materials Database"}, "ground_state": {"method": "r²SCAN+rVV10", "program": "our DFT code", "energy_above_hull_meV_per_atom": 7, "magnetic_order": "none"}, "notes_on_the_results": {"notes": ["Aligned by the mean electrostatic potential, HSE06's valence-band top lies 0.43 eV below r²SCAN+rVV10's, and its conduction-band bottom 0.23 eV above r²SCAN+rVV10's, whose gap is 0.68 eV with the supercell's settings. The chemical potentials are bounded by the crystal's competing phases, calculated in our DFT code with r²SCAN+rVV10 at 0 K. Any lower form of its own formula is ignored. These energies put the crystal 7 meV per atom above its competing phases of other formulas, which is within the functional's error, so it is taken as level with them, which narrows the chemical potentials' range or fixes them.", "p-type limit: 0.17 eV, counted from the valence-band top into the gap. With the Fermi level there, In on Ag (2+) costs nothing. By HSE06's edges that is too near the edge to tell whether p-type doping is hindered. This is with chemical potentials, counted from the elements at 0 K, of −0.16 eV for Ag, −1.73 eV for In, −0.05 eV for Se and −0.18 eV for S, in equilibrium with solid Ag₂Se from the Materials Project, solid AgIn₅S₈ from the Materials Project, solid AgInSe₂ from the Materials Project and solid AgSe₂ (structure by analogy). The limit depends on how stable solid AgSe₂ really is, for which only a predicted structure was used.", "In that growth, with the Fermi level at the valence-band top, the formation energies, in the order in which the donors would pin it, are −0.34 eV for In on Ag (2+), 0.38 eV for interstitial Ag (+), 1.69 eV for interstitial In (3+), 1.31 eV for the S vacancy (2+), 2.05 eV for Ag on S (3+), 1.55 eV for the Se vacancy (2+), 2.44 eV for Ag on Se (3+), 2.64 eV for In on S (3+), 2.79 eV for In on Se (3+), 1.99 eV for interstitial In (2+, spin 1/2), 2.34 eV for Ag on Se (2+, spin 1/2), 1.18 eV for In on Ag (+, spin 1/2), 2.45 eV for Ag on S (2+, spin 1/2), 1.31 eV for Se on Ag (+), 2.88 eV for In on S (2+, spin 1/2), 1.52 eV for Se on In (+), 3.05 eV for In on Se (2+, spin 1/2), 1.60 eV for Ag on S (+), 1.61 eV for S on Ag (+), 1.78 eV for Ag on Se (+), 2.26 eV for S on In (+), 2.31 eV for interstitial In (+), 2.99 eV for the Se vacancy (+, spin 1/2), 3.10 eV for In on S (+) and 3.12 eV for In on Se (+). Where a defect costs more at a greater charge, by these energies it never takes that charge with the Fermi level in the gap. In on Ag (2+) has 3 S at 2.49 Å and 1 Se at 2.58 Å, where Ag had 3 S at 2.53 Å and 1 Se at 2.67 Å.", "n-type limit: −0.11 eV, counted from the conduction-band bottom into the gap, and so inside the band. Only with the Fermi level there would the Ag vacancy (−) cost nothing. By HSE06's edges that is too near the edge to tell whether n-type doping is hindered. This is with chemical potentials, counted from the elements at 0 K, of 0.00 eV for Ag, −1.25 eV for In, −0.37 eV for Se and −0.50 eV for S, in equilibrium with elemental Ag, solid Ag₂Se from the Materials Project, solid AgIn₅S₈ from the Materials Project and solid AgInSe₂ from the Materials Project.", "In that growth, with the Fermi level at the conduction-band bottom, the formation energies, in the order in which the acceptors would pin it, are 0.11 eV for the Ag vacancy (−), 0.76 eV for Ag on In (2−), 2.04 eV for the In vacancy (3−), 0.98 eV for Ag on In (−, spin 1/2), 1.99 eV for the S vacancy (2−), 2.01 eV for the In vacancy (2−, spin 1/2), 2.10 eV for the Se vacancy (2−), 2.57 eV for interstitial S (2−), 1.54 eV for the S vacancy (−, spin 1/2), 5.75 eV for Ag on Se (3−), 4.28 eV for Ag on Se (2−, spin 1/2), 6.43 eV for In on Se (3−), 2.21 eV for interstitial S (−, spin 1/2), 2.41 eV for the Se vacancy (−, spin 1/2), 2.44 eV for Ag on S (−), 2.47 eV for Ag on Se (−), 2.48 eV for interstitial Se (−, spin 1/2), 3.58 eV for In on Se (−) and 3.58 eV for In on S (−). Where a defect costs more at a greater charge, by these energies it never takes that charge with the Fermi level in the gap. For interstitial Se (2−) there is only a rough estimate from PBEsol, by which it would pin the Fermi level later. Around the Ag vacancy (−), its 3 nearest S (at first 2.53 Å away) move about 0.15 Å inwards, and its nearest Se (at first 2.67 Å away) moves about 0.25 Å inwards.", "S on Ag (3+), S on Ag (2+), S on In (3+), S on In (2+), Se on Ag (3+), Se on Ag (2+), Se on In (3+), Se on In (2+), In on S (5+), In on S (4+), In on Se (5+) and In on Se (4+) are left out, since each doesn't hold that charge here, and takes electrons from the valence band or from distant atoms. Ag on S (3−), Ag on S (2−), In on S (3−), In on S (2−) and In on Se (2−) are left out, since each doesn't hold that charge here, and gives electrons to the conduction band or to distant atoms. Whether a defect holds a charge was tested only in PBEsol or r²SCAN, so a state that is left out might be held with the Fermi level between r²SCAN's band edge and HSE06's. Both limits lie beyond r²SCAN's own band edges, so such a state could pin the Fermi level sooner. A hole or an electron in a wide orbital that is made of a band's own states is taken to move with that band's edge from r²SCAN to HSE06. The formation energies above include that change, which is 0.23 eV for the Se vacancy (+, spin 1/2), 0.43 eV for Ag on S (2+, spin 1/2), 0.23 eV for In on Ag (+, spin 1/2), 0.23 eV for the Se vacancy (−, spin 1/2), 0.47 eV for Ag on Se (3−), 0.23 eV for Ag on Se (2−, spin 1/2) and 0.47 eV for In on Se (3−)."]}, "run_times": {"this_property": ["Our DFT code, r²SCAN single point, 2 runs (8 atoms): 11 s (48 k-points) and 28 s (200 k-points) on 4 vCPUs (AMD EPYC).", "Our DFT code, r²SCAN single point with band energies (8 atoms, 128 k-points, bands at 194 k-points): 14 s on 16 vCPUs (AMD EPYC).", "Our DFT code, r²SCAN single point with band energies, 2 runs (8 atoms): 16 s (128 k-points, bands at 5 k-points) and 19 s (5×5×5 k-mesh, bands at 4 k-points) on 4 vCPUs (AMD EPYC).", "Our DFT code, HSE06 single point with band energies (8 atoms, 75 k-points, bands at 1 k-point): 1.7 min on 16 vCPUs (AMD EPYC).", "Our DFT code, r²SCAN DFPT Γ-point phonons, permittivity and Born charges with their ground state (8 atoms, 200 k-points, further k-points of its own for the field's response): 1.9 min on 16 vCPUs (AMD EPYC).", "pydefect, finite-size charge corrections, 153 runs: 1 to 4 s each on 4 vCPUs, summing to 6.9 min.", "Its runs, timed or not, include those on the perfect crystal, and any on an element, but not those behind its hull of competing phases."]}}